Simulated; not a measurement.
{"formula": "Ca3Pd2Ag2", "space_group": "Cmmm", "property": "optical response and colour of a metal", "method": {"name": "r²SCAN", "program": "dft", "known_error": "In our tests on 21 metals, its reflectance near 633 nm missed the measured one by 4 percentage points in the median, but by 19 to 28 in copper, TiN and AuAl₂, and in an earlier test by 38 in VN."}, "notes": ["The spectrum is that of independent particles, without local fields or spin–orbit coupling. The free electrons' damping isn't calculated, but taken as 0.1 eV. The transitions between bands are smeared by 0.1 eV, and their lifetimes, which would smooth peaks and dips, are left out.", "A reflectance is a flat surface's at normal incidence, and the colour is that of its mirror reflection in daylight. They and ε are means over polarisations. The film is free-standing and has that mean ε, and the sunlight is AM1.5G. The sphere is far smaller than the wavelength, and a value for a range is a mean over photon energy.", "r²SCAN puts the filled d bands of Ag too high, so any transitions from them begin too low, in a true metal by some tenths of an eV.", "The lowest plasmon is taken as the first energy at which ε₁ rises through zero with an ε₂ under 2, or under 5 if that zero is sharp. The strongest peak of energy loss can lie far higher. Over 8 eV ε₁ often grazes zero, so the plasmon can be many eV wide, and another zero could have counted. Its energy hasn't been tested against measurement."], "values": {"unscreened_plasma_energy_of_free_electrons_eV": 5.16, "least_unscreened_plasma_energy_over_polarisations_eV": 4.6, "polarisation_of_plasmon_and_onset": "along b", "lowest_plasmon_eV": 8.93, "interband_onset_eV": null, "reflectance_percent": {"450 nm": 45, "550 nm": 54, "633 nm": 57, "650 nm": 59}, "permittivity_at_633_nm": {"ε1": -4.7, "ε2": 9.1}, "interband_ε2": {"0.5 eV": 39, "0.75 eV": 17, "1 eV": 12, "1.25 eV": 10, "1.5 eV": 11, "2 eV": 8.9, "3 eV": 5.6, "5 eV": 4.0}, "plasmonic_quality_−ε1/ε2_at_633_nm": 0.52, "colour_CIELAB": {"L*": 78, "a*": 0, "b*": 9, "C*": 9}, "sunlight_absorbed_by_an_opaque_piece_percent": 38, "daylight_through_a_10_nm_film_percent": 44, "width_of_hyperbolic_range_eV": 0.0, "absorption_of_a_small_sphere_in_water_um2_per_um3": {"400 to 700 nm": 34, "700 to 1350 nm": 7.6}, "mean_interband_ε2_from_800_to_2500_nm": 15}, "structure": {"cell": {"a": 4.075, "b": 20.718, "c": 3.848}, "sites": [["Ca", "2a", 0, 0, 0], ["Ca", "4i", 0, 0.173, 0], ["Pd", "4j", 0, 0.2938, 0.5], ["Ag", "4j", 0, 0.4266, 0.5]], "relaxed_in": "r²SCAN", "starting_structure": "a calculated one from the Alexandria database"}, "ground_state": {"method": "r²SCAN", "program": "dft", "energy_above_hull_meV_per_atom": 71, "magnetic_order": "none"}, "notes_on_the_results": {"notes": ["The free electrons' plasma energy is 5.16 eV (4.6 along a, 6.0 along b and 4.8 along c). The plasmon is given for light polarised along b, where the crystal conducts best. With the transitions between bands, the lowest plasmon lies at 8.93 eV, where that polarisation's ε₁ rises through zero and ε₂, with the free electrons' part, is 1.1.", "For light polarised along b, the ε₂ of the transitions between bands is already over 1 at 0.3 eV, the lowest energy that is looked at, so no onset is given. A clear window, in which it stays under 1 just above the plasmon, is looked for only where the plasmon lies under 5 eV.", "At 633 nm, by axis, ε is −4.2 + 8.6i along a, −8.5 + 6.3i along b and −1.4 + 12i along c. Depending on the polarisation, it reflects 53% along a, 70% along b and 48% along c, a contrast of 22 points.", "The absorption of a small sphere of it in water has no strong, clear peak between 0.5 and 5 eV, but rises to 82 μm² per μm³ by 5 eV. The sphere's plasmon needs ε₁ near −3.5 and a small ε₂.", "From 4.38 eV to 5.50 eV, ε₁ is negative for one polarisation and positive for another, and that is the widest of several such stretches. But to count as hyperbolic it has to be larger in size than ε₂ in both, and no such range is 0.05 eV wide. Within that stretch it comes nearest at 4.56 eV, where ε is 0.68 + 4.4i along a, −1.2 + 3.4i along b and −0.59 + 3.8i along c."]}, "run_times": {"this_property": ["r²SCAN single point with independent-particle optics (7 atoms, 432 k-points, 216-point k-mesh for the optics, 124 bands, k·p interpolation between the k-points): 98 s on 4 vCPUs (AMD EPYC)."]}}